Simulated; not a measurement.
{"formula": "CaMgPtGa2", "space_group": "Imm2", "property": "relaxed structure and formation energy", "method": {"name": "r²SCAN", "program": "our DFT code", "known_error": "On alloys and other crystals with few anions or none in our tests, it missed measured formation enthalpies by 0.05 eV per atom and volumes by 1.5% on average. Its competing phases and elements may have used any of our builds. Put on one zero, their energies agreed within 0.13 meV per atom in nine of ten, but about one magnetic run in fifty ended in another state."}, "notes": ["A learned potential took the relaxation's first steps, and DFT finished it. No distortion of lower symmetry was looked for, except any that an order of spins or orbitals brings, so the crystal may be unstable against one.", "The values with spin–orbit coupling rest on a further run, with no atom moved. All the others leave it out. In our tests on six compounds, our DFT code and VASP differed by 0.01 eV per atom on average in the coupling's effect on the formation energy.", "The hull is built from a list of measured and predicted phases of these elements, in the same method. Most of those were relaxed by a learned potential and then loosely by DFT, which in a few left the potential's cell as it was.", "In our tests the cohesive energies of 22 transition metals missed by 0.4 eV per atom on average, and a compound carries its elements' errors in proportion.", "The states at the Fermi level are averaged over about 0.1 eV.", "A label such as Ga1 counts that element's sites, in the structure's order.", "The formation energy is relative to fcc Ca, hcp Mg, fcc Pt and α-Ga.", "Our list of phases has no other structure of this formula, so none was compared."], "values": {"formation_energy_eV_per_atom": -0.688, "energy_above_hull_meV_per_atom": 73, "cohesive_energy_eV_per_atom": 3.72, "band_gap_eV": 0.0, "states_at_fermi_level_per_eV_per_atom": 0.51, "unenhanced_sommerfeld_coefficient_mJ_per_K2_per_mol_of_atoms": 1.2, "density_g_per_cm3": 6.58, "volume_Å3_per_atom": 20.13, "magnetic_order": "none", "formation_energy_with_spin_orbit_eV_per_atom": -0.674, "band_gap_with_spin_orbit_eV": 0.0, "states_at_fermi_level_with_spin_orbit_per_eV_per_atom": 0.51, "dimensions_of_bonding": 3, "is_polar": true, "nearest_neighbours_Å": {"Pt–Ga": 2.46, "Mg–Pt": 2.6, "Ca–Ga": 3.21}, "neighbours": {"Ca": "8 Ga (4 at 3.21, 2 at 3.49 and 2 at 3.59 Å), 4 Pt at 3.22 Å and 4 Mg (2 at 3.46 and 2 at 3.62 Å)", "Mg": "2 Pt at 2.60 Å, 6 Ga (2 at 2.71 and 4 at 2.97 Å) and 4 Ca (2 at 3.46 and 2 at 3.62 Å) [distorted cuboctahedron]", "Pt": "3 Ga (1 at 2.46 and 2 at 2.60 Å), 2 Mg at 2.60 Å and 4 Ca at 3.22 Å", "Ga1": "1 Pt at 2.46 Å, 2 Mg at 2.71 Å, 2 Ga at 2.71 Å and 4 Ca at 3.21 Å", "Ga2": "2 Pt at 2.60 Å, 2 Ga at 2.71 Å, 4 Mg at 2.97 Å and 4 Ca (2 at 3.49 and 2 at 3.59 Å) [distorted cuboctahedron]"}, "lowest_mixture_of_other_formulas": [{"formula": "Mg2PtGa", "space_group": "P6_3/mmc", "share_of_atoms": 0.4, "formation_energy_eV_per_atom": -0.709, "structure_is_from": "OQMD"}, {"formula": "CaGa2", "space_group": "P6_3/mmc", "share_of_atoms": 0.3, "formation_energy_eV_per_atom": -0.601, "structure_is_from": "the Materials Project"}, {"formula": "CaPtGa", "space_group": "Pnma", "share_of_atoms": 0.3, "formation_energy_eV_per_atom": -0.989, "structure_is_from": "the Materials Project"}], "energy_above_that_mixture_meV_per_atom": 73}, "structure": {"cell": {"a": 4.222, "b": 4.185, "c": 11.391}, "sites": [["Ca", "2a", 0, 0, 0], ["Mg", "2b", 0, 0.5, 0.2421], ["Pt", "2a", 0, 0, 0.6089], ["Ga", "2a", 0, 0, 0.3931], ["Ga", "2b", 0, 0.5, 0.7438]], "relaxed_in": "r²SCAN", "before_relaxation": {"source": "a calculated one from the Alexandria database", "space_group": "Imm2", "cell": {"a": 4.219, "b": 4.247, "c": 11.559}, "sites": [["Ca", "2a", 0, 0, 0], ["Mg", "2b", 0, 0.5, 0.2406], ["Pt", "2a", 0, 0, 0.6051], ["Ga", "2a", 0, 0, 0.3905], ["Ga", "2b", 0, 0.5, 0.7387]]}}, "notes_on_the_results": {"notes": ["No moments survive from a start with parallel spins."]}, "run_times": {"relaxation_and_ground_state": ["The learned potential PET-MAD, first guess at the structure, which DFT may not use (5 atoms): 14 s on 4 vCPUs (Intel Xeon).", "Our DFT code, r²SCAN single point, 4 runs (5 atoms): from 10 s (432 k-points, light settings) to 21 s (864 k-points) on 4 vCPUs (AMD EPYC), summing to 56 s.", "Our DFT code, r²SCAN relaxation (5 atoms, 392 k-points, 5 steps): 22 s on 4 vCPUs (AMD EPYC).", "Our DFT code, r²SCAN relaxation (5 atoms, 864 k-points, 5 steps): 14 s on 16 vCPUs (AMD EPYC).", "Our DFT code, r²SCAN single point with band energies (5 atoms, 480 k-points, bands at 331 k-points): 22 s on 4 vCPUs (AMD EPYC).", "Our DFT code, r²SCAN single point with density of states (5 atoms, 243 k-points, 1,944-point k-mesh for the density of states): 20 s on 4 vCPUs (AMD EPYC).", "Our DFT code, r²SCAN+SOC single point with density of states (5 atoms, 243 k-points, 1,944-point k-mesh for the density of states): 26 s on 16 vCPUs (AMD EPYC).", "Together these used 20 vCPU-minutes."]}}